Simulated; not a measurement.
{"material": "amorphous Si₀.₆Hf₀.₄O₂ on 3C-SiC", "family": "amorphous insulators on silicon, germanium and other cubic channels", "design": {"channel": "3C-SiC", "host": "Si", "guest": "Hf", "share": 0.4, "nitrogen": 0}, "what": "one periodic stack of amorphous Si₀.₆Hf₀.₄O₂ and 3C-SiC(001), with two interfaces", "formula": "Hf12C60O80Si88", "method": "A stack is periodic, with two abrupt interfaces on 3C-SiC(001), and has no native oxide, interlayer, hydrogen or fixed charge. Both of the channel's faces end in Si. The insulator has just enough extra anions to take the electrons of the faces' cut bonds. The insulator was melted and quenched between the faces by the learned potential PET-MAD, with every mass set to 25 u, under restraints that keep the channel whole, its back bonds free of anions, the anions apart and the film unpolarised. Then r²SCAN relaxed it for up to about eight steps at one k-point, with the channel's inner planes held, and lined up the two sides by the potentials at their atoms. The insulator's edges are medians over 6 cells of the glass alone, which PET-MAD quenched and r²SCAN relaxed. They are from PBE0 with 1/ε∞ of exact exchange, in one snapshot of PET-MAD's zero-point and 300 K vibrations. The channel's edges are HSE06's at r²SCAN's lattice, with the valence edge raised as spin–orbit coupling raises r²SCAN's. The code is our DFT code, but for the channel's lattice and spin–orbit shift and the glass's ε∞, which are VASP's.", "check_against_measurements": {"summary": "This method failed its check, against internal photoemission from one group on 12 channels and photoemission from seven groups on silicon. Between channels, a change in the insulator's conduction edge over the channel's valence edge was 0.68 eV off (root mean square), where 0.5 was allowed and predicting no change gives 0.70. A change of insulator was 0.69 eV off for electrons, against 0.64, and 0.87 for holes, against 0.92. Without silica, both were about twice as far off as predicting no change. Against internal photoemission, the conduction edges of insulators other than silica lay 0.5 eV too low on silicon, on average, and 0.5 eV too high on germanium. Barriers for holes were 0.7 eV too high on average, and Al₂O₃'s and HfO₂'s on silicon 0.9 to 2.3 eV too high. Nine of the alloy channels weren't compared, SiGe among them. The channel's gap, which the barrier for electrons subtracts, is unchecked, as are the density, the permittivity and the bonds.", "properties": {}}, "caveats": ["The potential feels no long-range field, and it sets where the ions near the interface end up, and so the interface's dipole. Melting eight pairs again in r²SCAN moved their mean barriers by up to 0.7 eV, and the standard errors leave that out.", "A stack has a gap if r²SCAN gives it over 0.3 eV at its one k-point. The others are averaged in, and the mean is unsound if they are the majority.", "By our own rule, a cell is partly crystallised if its cations' strongest Bragg peak is over half a perfect crystal's. Glassy ones have 0.15 to 0.4 of it, and some lie between.", "The hybrid's gaps of these glasses can miss those of real films by about 2 eV either way. Silica's is 9.9 eV against a measured 8.9 (Afanas'ev and Stesmans, 2000)."], "against_photoemission": "This very pair wasn't compared. In the check's SiO₂ on 3C-SiC, the insulator's conduction edge over the channel's valence edge is within 0.1 eV of one group's measured value, and the barrier for holes is 1.09 eV above what follows from that group's gap of the insulator. This design may miss by another amount.", "this_stack": {"electron_barrier_ev": 2.733, "hole_barrier_ev": 3.026, "r2scan_gap_at_one_k_point_ev": 2.701}, "mean_of_all_stacks": {"electron_barrier_ev": 2.93, "hole_barrier_ev": 2.829, "percent_with_a_gap": 100.0}, "partly_crystallised": false, "strongest_bragg_peak_of_the_cations": 0.242, "mean_atom_of_the_channel_faces": {"bonds_to_insulator_anions": 2.0, "bonds_to_insulator_cations": 0.0, "bonds_along_the_face": 0.0, "share_with_under_four_bonds": 0.0}, "largest_force_left_ev_angstrom": 0.088, "quench_ps": 13.8, "structure_from_learned_potential": {"lattice_angstrom": [[8.708, 4.354, 0.0], [-4.354, 8.708, 0.0], [0.0, 0.0, 32.817]], "sites_fractional": [["Si", 0.963, 0.009, 0.4023], ["Si", 0.3177, 0.1038, 0.3988], ["Si", 0.1941, 0.4048, 0.3966], ["Si", 0.4768, 0.4954, 0.3941], ["Si", 0.4116, 0.804, 0.3944], ["Si", 0.6897, 0.8934, 0.3955], ["Si", 0.5997, 0.2033, 0.3955], ["Si", 0.8927, 0.2928, 0.3997], ["Si", 0.7606, 0.5843, 0.4031], ["Si", 0.1302, 0.7107, 0.4027], ["C", 0.2444, 0.2483, 0.3665], ["C", 0.3539, 0.9555, 0.3641], ["C", 0.4458, 0.6504, 0.3621], ["C", 0.5424, 0.3483, 0.363], ["C", 0.6498, 0.0496, 0.364], ["C", 0.7448, 0.7406, 0.3663], ["C", 0.8426, 0.4486, 0.3676], ["C", 0.9452, 0.1508, 0.3644], ["C", 0.0504, 0.8569, 0.3712], ["C", 0.1477, 0.5571, 0.3656], ["Si", 0.0976, 0.1981, 0.3319], ["Si", 0.1987, 0.9036, 0.3332], ["Si", 0.2962, 0.601, 0.3306], ["Si", 0.3952, 0.2982, 0.3309], ["Si", 0.501, 0.0014, 0.3305], ["Si", 0.5988, 0.6972, 0.3309], ["Si", 0.6973, 0.3996, 0.3317], ["Si", 0.7981, 0.0997, 0.3307], ["Si", 0.8996, 0.7969, 0.3344], ["Si", 0.9946, 0.5027, 0.3335], ["C", 0.15, 0.05, 0.2985], ["C", 0.45, 0.15, 0.2985], ["C", 0.35, 0.45, 0.2985], ["C", 0.65, 0.55, 0.2985], ["C", 0.55, 0.85, 0.2985], ["C", 0.85, 0.95, 0.2985], ["C", 0.75, 0.25, 0.2985], ["C", 0.05, 0.35, 0.2985], ["C", 0.95, 0.65, 0.2985], ["C", 0.25, 0.75, 0.2985], ["Si", 0.0, 0.0, 0.2653], ["Si", 0.3, 0.1, 0.2653], ["Si", 0.2, 0.4, 0.2653], ["Si", 0.5, 0.5, 0.2653], ["Si", 0.4, 0.8, 0.2653], ["Si", 0.7, 0.9, 0.2653], ["Si", 0.6, 0.2, 0.2653], ["Si", 0.9, 0.3, 0.2653], ["Si", 0.8, 0.6, 0.2653], ["Si", 0.1, 0.7, 0.2653], ["C", 0.25, 0.25, 0.2322], ["C", 0.35, 0.95, 0.2322], ["C", 0.45, 0.65, 0.2322], ["C", 0.55, 0.35, 0.2322], ["C", 0.65, 0.05, 0.2322], ["C", 0.75, 0.75, 0.2322], ["C", 0.85, 0.45, 0.2322], ["C", 0.95, 0.15, 0.2322], ["C", 0.05, 0.85, 0.2322], ["C", 0.15, 0.55, 0.2322], ["Si", 0.1, 0.2, 0.199], ["Si", 0.2, 0.9, 0.199], ["Si", 0.3, 0.6, 0.199], ["Si", 0.4, 0.3, 0.199], ["Si", 0.5, 1.0, 0.199], ["Si", 0.6, 0.7, 0.199], ["Si", 0.7, 0.4, 0.199], ["Si", 0.8, 0.1, 0.199], ["Si", 0.9, 0.8, 0.199], ["Si", 1.0, 0.5, 0.199], ["C", 0.15, 0.05, 0.1658], ["C", 0.45, 0.15, 0.1658], ["C", 0.35, 0.45, 0.1658], ["C", 0.65, 0.55, 0.1658], ["C", 0.55, 0.85, 0.1658], ["C", 0.85, 0.95, 0.1658], ["C", 0.75, 0.25, 0.1658], ["C", 0.05, 0.35, 0.1658], ["C", 0.95, 0.65, 0.1658], ["C", 0.25, 0.75, 0.1658], ["Si", 0.0, 0.0, 0.1327], ["Si", 0.3, 0.1, 0.1327], ["Si", 0.2, 0.4, 0.1327], ["Si", 0.5, 0.5, 0.1327], ["Si", 0.4, 0.8, 0.1327], ["Si", 0.7, 0.9, 0.1327], ["Si", 0.6, 0.2, 0.1327], ["Si", 0.9, 0.3, 0.1327], ["Si", 0.8, 0.6, 0.1327], ["Si", 0.1, 0.7, 0.1327], ["C", 0.25, 0.25, 0.0995], ["C", 0.35, 0.95, 0.0995], ["C", 0.45, 0.65, 0.0995], ["C", 0.55, 0.35, 0.0995], ["C", 0.65, 0.05, 0.0995], ["C", 0.75, 0.75, 0.0995], ["C", 0.85, 0.45, 0.0995], ["C", 0.95, 0.15, 0.0995], ["C", 0.05, 0.85, 0.0995], ["C", 0.15, 0.55, 0.0995], ["Si", 0.1025, 0.2051, 0.0655], ["Si", 0.1987, 0.9045, 0.0682], ["Si", 0.2987, 0.5998, 0.0663], ["Si", 0.4006, 0.2997, 0.0633], ["Si", 0.5029, 0.9986, 0.0672], ["Si", 0.6012, 0.695, 0.0676], ["Si", 0.6967, 0.3958, 0.0649], ["Si", 0.7995, 0.0991, 0.0664], ["Si", 0.8998, 0.8004, 0.0679], ["Si", 0.9995, 0.5022, 0.0667], ["C", 0.1528, 0.0535, 0.0333], ["C", 0.4568, 0.1443, 0.0309], ["C", 0.3471, 0.4519, 0.0276], ["C", 0.6466, 0.5468, 0.0321], ["C", 0.5537, 0.8449, 0.0365], ["C", 0.8527, 0.9479, 0.0347], ["C", 0.7471, 0.2444, 0.0305], ["C", 0.0511, 0.3569, 0.0316], ["C", 0.9474, 0.6534, 0.0347], ["C", 0.2467, 0.7557, 0.0368], ["Si", 0.9988, 0.0072, 0.0021], ["Si", 0.3104, 0.0743, 0.0007], ["Si", 0.1809, 0.4385, 0.9951], ["Si", 0.4949, 0.5262, 0.9959], ["Si", 0.3995, 0.8005, 0.0066], ["Si", 0.7067, 0.8792, 0.0039], ["Si", 0.6123, 0.1622, 0.995], ["Si", 0.9004, 0.3008, 0.0006], ["Si", 0.8021, 0.5943, 0.0017], ["Si", 0.0938, 0.7231, 0.0042], ["O", 0.9398, 0.7408, 0.7024], ["O", 0.7091, 0.0721, 0.6751], ["Si", 0.4098, 0.5928, 0.5542], ["O", 0.1401, 0.1768, 0.8954], ["Si", 0.0054, 0.8914, 0.5984], ["O", 0.0353, 0.9177, 0.6459], ["O", 0.0668, 0.5539, 0.758], ["O", 0.3224, 0.7258, 0.5403], ["O", 0.5584, 0.6291, 0.5706], ["O", 0.7338, 0.9086, 0.8156], ["O", 0.7143, 0.8412, 0.5496], ["Si", 0.9288, 0.3639, 0.5521], ["O", 0.0846, 0.2644, 0.7384], ["O", 0.5912, 0.2251, 0.9499], ["Si", 0.8409, 0.0231, 0.8], ["O", 0.3847, 0.2161, 0.5727], ["O", 0.6068, 0.5413, 0.4203], ["O", 0.3839, 0.3115, 0.9021], ["O", 0.4093, 0.9419, 0.5789], ["Si", 0.038, 0.3222, 0.6949], ["O", 0.9515, 0.1525, 0.9782], ["O", 0.7536, 0.7392, 0.9784], ["Hf", 0.5199, 0.0214, 0.6918], ["O", 0.933, 0.7485, 0.5908], ["O", 0.247, 0.2259, 0.4925], ["O", 0.0515, 0.042, 0.5025], ["Hf", 0.0574, 0.1771, 0.8415], ["O", 0.9243, 0.2956, 0.5037], ["O", 0.3374, 0.4494, 0.42], ["Hf", 0.6857, 0.2991, 0.8239], ["O", 0.8089, 0.3085, 0.5813], ["Hf", 0.2787, 0.5369, 0.6486], ["Si", 0.5469, 0.7161, 0.7166], ["O", 0.4753, 0.5114, 0.6593], ["Hf", 0.1774, 0.4081, 0.7826], ["O", 0.5249, 0.205, 0.8043], ["O", 0.69, 0.3399, 0.6625], ["O", 0.1869, 0.7045, 0.6665], ["Si", 0.9203, 0.133, 0.49], ["O", 0.2949, 0.1599, 0.9605], ["Si", 0.5383, 0.3437, 0.9188], ["O", 0.2867, 0.825, 0.794], ["Si", 0.206, 0.0717, 0.4841], ["O", 0.0051, 0.9918, 0.8053], ["O", 0.1428, 0.91, 0.5716], ["Si", 0.2901, 0.8823, 0.5496], ["O", 0.6615, 0.0114, 0.9776], ["O", 0.5637, 0.2106, 0.725], ["O", 0.4173, 0.4691, 0.5227], ["Hf", 0.8845, 0.5939, 0.7394], ["O", 0.4618, 0.1543, 0.4211], ["O", 0.1556, 0.3931, 0.6681], ["O", 0.2998, 0.5536, 0.8088], ["O", 0.141, 0.5924, 0.978], ["Si", 0.6412, 0.5029, 0.6607], ["Hf", 0.7935, 0.1842, 0.629], ["O", 0.5355, 0.4682, 0.9515], ["O", 0.2795, 0.7622, 0.4207], ["Si", 0.3772, 0.6842, 0.7912], ["O", 0.9439, 0.2078, 0.6699], ["O", 0.0744, 0.3292, 0.5714], ["O", 0.3555, 0.9299, 0.9795], ["O", 0.7476, 0.3714, 0.7711], ["O", 0.6357, 0.0844, 0.5846], ["O", 0.949, 0.1366, 0.4403], ["Si", 0.6675, 0.7744, 0.7935], ["O", 0.0477, 0.8633, 0.9785], ["O", 0.1367, 0.9153, 0.7185], ["O", 0.0428, 0.3723, 0.4236], ["Si", 0.7486, 0.9968, 0.5555], ["O", 0.0664, 0.6653, 0.4449], ["O", 0.6354, 0.366, 0.8796], ["O", 0.7374, 0.2577, 0.4205], ["O", 0.6269, 0.8254, 0.7469], ["Hf", 0.7673, 0.2477, 0.721], ["O", 0.3518, 0.3431, 0.7551], ["O", 0.4191, 0.655, 0.7425], ["O", 0.7852, 0.0714, 0.5124], ["Hf", 0.7602, 0.6525, 0.5727], ["O", 0.0409, 0.3647, 0.8272], ["Hf", 0.9916, 0.5103, 0.4759], ["O", 0.6626, 0.5935, 0.705], ["O", 0.1462, 0.4918, 0.5098], ["O", 0.8294, 0.1513, 0.8345], ["O", 0.9005, 0.4192, 0.7053], ["O", 0.5266, 0.7174, 0.8139], ["Si", 0.4441, 0.2121, 0.7605], ["O", 0.4406, 0.6731, 0.9786], ["O", 0.8256, 0.59, 0.4474], ["O", 0.3805, 0.0613, 0.7445], ["Si", 0.2459, 0.2558, 0.924], ["O", 0.8082, 0.087, 0.7565], ["O", 0.2093, 0.0508, 0.4338], ["Si", 0.0747, 0.8158, 0.6837], ["O", 0.3026, 0.5247, 0.5897], ["O", 0.5492, 0.8507, 0.4205], ["Hf", 0.1987, 0.9845, 0.7706], ["O", 0.4453, 0.0969, 0.6427], ["O", 0.7834, 0.6596, 0.7888], ["Hf", 0.2609, 0.3507, 0.54], ["O", 0.8802, 0.5199, 0.5367], ["O", 0.8841, 0.018, 0.588], ["O", 0.5005, 0.8189, 0.6809], ["O", 0.2176, 0.1584, 0.8065], ["O", 0.2998, 0.9595, 0.506], ["O", 0.8508, 0.4488, 0.9779], ["Si", 0.46, 0.0914, 0.5934], ["O", 0.7371, 0.5785, 0.6286], ["O", 0.8267, 0.9314, 0.4219], ["O", 0.1697, 0.3737, 0.9499]]}, "structure_after_r2scan": {"lattice_angstrom": [[8.708, 4.354, 0.0], [-4.354, 8.708, 0.0], [0.0, 0.0, 32.817]], "sites_fractional": [["Si", 0.9627, 0.0067, 0.4032], ["Si", 0.3267, 0.1041, 0.3986], ["Si", 0.1982, 0.402, 0.3959], ["Si", 0.4817, 0.4962, 0.394], ["Si", 0.4118, 0.8032, 0.3939], ["Si", 0.6891, 0.8928, 0.3948], ["Si", 0.6084, 0.2034, 0.3947], ["Si", 0.8952, 0.302, 0.3964], ["Si", 0.7657, 0.5791, 0.4018], ["Si", 0.129, 0.7123, 0.4032], ["C", 0.2484, 0.2464, 0.3663], ["C", 0.3557, 0.9551, 0.3639], ["C", 0.447, 0.6498, 0.362], ["C", 0.5472, 0.3491, 0.3629], ["C", 0.6518, 0.049, 0.3633], ["C", 0.7468, 0.7393, 0.3664], ["C", 0.8438, 0.4503, 0.3649], ["C", 0.9474, 0.1505, 0.3654], ["C", 0.0506, 0.8574, 0.3715], ["C", 0.1473, 0.5566, 0.3662], ["Si", 0.0992, 0.1971, 0.3323], ["Si", 0.1994, 0.9037, 0.3335], ["Si", 0.2966, 0.6013, 0.331], ["Si", 0.3981, 0.2985, 0.3311], ["Si", 0.502, 0.0016, 0.3304], ["Si", 0.5997, 0.6967, 0.331], ["Si", 0.6979, 0.4, 0.3308], ["Si", 0.8003, 0.0998, 0.3309], ["Si", 0.9003, 0.7974, 0.3345], ["Si", 0.9968, 0.5034, 0.3328], ["C", 0.15, 0.05, 0.2985], ["C", 0.45, 0.15, 0.2985], ["C", 0.35, 0.45, 0.2985], ["C", 0.65, 0.55, 0.2985], ["C", 0.55, 0.85, 0.2985], ["C", 0.85, 0.95, 0.2985], ["C", 0.75, 0.25, 0.2985], ["C", 0.05, 0.35, 0.2985], ["C", 0.95, 0.65, 0.2985], ["C", 0.25, 0.75, 0.2985], ["Si", 0.0, 0.0, 0.2653], ["Si", 0.3, 0.1, 0.2653], ["Si", 0.2, 0.4, 0.2653], ["Si", 0.5, 0.5, 0.2653], ["Si", 0.4, 0.8, 0.2653], ["Si", 0.7, 0.9, 0.2653], ["Si", 0.6, 0.2, 0.2653], ["Si", 0.9, 0.3, 0.2653], ["Si", 0.8, 0.6, 0.2653], ["Si", 0.1, 0.7, 0.2653], ["C", 0.25, 0.25, 0.2322], ["C", 0.35, 0.95, 0.2322], ["C", 0.45, 0.65, 0.2322], ["C", 0.55, 0.35, 0.2322], ["C", 0.65, 0.05, 0.2322], ["C", 0.75, 0.75, 0.2322], ["C", 0.85, 0.45, 0.2322], ["C", 0.95, 0.15, 0.2322], ["C", 0.05, 0.85, 0.2322], ["C", 0.15, 0.55, 0.2322], ["Si", 0.1, 0.2, 0.199], ["Si", 0.2, 0.9, 0.199], ["Si", 0.3, 0.6, 0.199], ["Si", 0.4, 0.3, 0.199], ["Si", 0.5, 1.0, 0.199], ["Si", 0.6, 0.7, 0.199], ["Si", 0.7, 0.4, 0.199], ["Si", 0.8, 0.1, 0.199], ["Si", 0.9, 0.8, 0.199], ["Si", 1.0, 0.5, 0.199], ["C", 0.15, 0.05, 0.1658], ["C", 0.45, 0.15, 0.1658], ["C", 0.35, 0.45, 0.1658], ["C", 0.65, 0.55, 0.1658], ["C", 0.55, 0.85, 0.1658], ["C", 0.85, 0.95, 0.1658], ["C", 0.75, 0.25, 0.1658], ["C", 0.05, 0.35, 0.1658], ["C", 0.95, 0.65, 0.1658], ["C", 0.25, 0.75, 0.1658], ["Si", 0.0, 0.0, 0.1327], ["Si", 0.3, 0.1, 0.1327], ["Si", 0.2, 0.4, 0.1327], ["Si", 0.5, 0.5, 0.1327], ["Si", 0.4, 0.8, 0.1327], ["Si", 0.7, 0.9, 0.1327], ["Si", 0.6, 0.2, 0.1327], ["Si", 0.9, 0.3, 0.1327], ["Si", 0.8, 0.6, 0.1327], ["Si", 0.1, 0.7, 0.1327], ["C", 0.25, 0.25, 0.0995], ["C", 0.35, 0.95, 0.0995], ["C", 0.45, 0.65, 0.0995], ["C", 0.55, 0.35, 0.0995], ["C", 0.65, 0.05, 0.0995], ["C", 0.75, 0.75, 0.0995], ["C", 0.85, 0.45, 0.0995], ["C", 0.95, 0.15, 0.0995], ["C", 0.05, 0.85, 0.0995], ["C", 0.15, 0.55, 0.0995], ["Si", 0.1029, 0.205, 0.0653], ["Si", 0.1992, 0.9039, 0.0679], ["Si", 0.2992, 0.5996, 0.0658], ["Si", 0.4016, 0.2994, 0.0633], ["Si", 0.5039, 0.9975, 0.0674], ["Si", 0.6008, 0.6951, 0.0673], ["Si", 0.6971, 0.3961, 0.0649], ["Si", 0.8001, 0.0986, 0.0664], ["Si", 0.9, 0.8001, 0.0676], ["Si", 0.0003, 0.5017, 0.0663], ["C", 0.1539, 0.0538, 0.0329], ["C", 0.4602, 0.143, 0.0321], ["C", 0.3491, 0.4514, 0.0269], ["C", 0.6472, 0.5469, 0.0319], ["C", 0.5532, 0.8446, 0.0361], ["C", 0.853, 0.9477, 0.0346], ["C", 0.7489, 0.2444, 0.0311], ["C", 0.053, 0.3564, 0.031], ["C", 0.9478, 0.6531, 0.0345], ["C", 0.2469, 0.7555, 0.0363], ["Si", 0.9995, 0.0065, 0.002], ["Si", 0.3143, 0.0763, 0.0019], ["Si", 0.1836, 0.4377, 0.9943], ["Si", 0.4977, 0.527, 0.9953], ["Si", 0.3988, 0.8016, 0.0057], ["Si", 0.7068, 0.8791, 0.0037], ["Si", 0.6152, 0.1623, 0.9962], ["Si", 0.9009, 0.3004, 0.0006], ["Si", 0.8025, 0.5943, 0.0017], ["Si", 0.0938, 0.7221, 0.0039], ["O", 0.0096, 0.7266, 0.7044], ["O", 0.769, 0.0669, 0.6758], ["Si", 0.4698, 0.5825, 0.5556], ["O", 0.1735, 0.162, 0.8979], ["Si", 0.0671, 0.8856, 0.6009], ["O", 0.0958, 0.9052, 0.6488], ["O", 0.1459, 0.5477, 0.7594], ["O", 0.3926, 0.7266, 0.55], ["O", 0.6254, 0.5927, 0.5696], ["O", 0.8078, 0.8953, 0.8194], ["O", 0.7566, 0.8332, 0.5609], ["Si", 0.9811, 0.3574, 0.552], ["O", 0.1624, 0.2567, 0.7414], ["O", 0.6046, 0.2301, 0.9514], ["Si", 0.908, 0.0121, 0.8018], ["O", 0.4526, 0.2409, 0.5765], ["O", 0.6115, 0.5448, 0.4201], ["O", 0.4027, 0.313, 0.9017], ["O", 0.4702, 0.9675, 0.5711], ["Si", 0.1064, 0.3117, 0.6988], ["O", 0.9518, 0.1519, 0.9781], ["O", 0.7541, 0.739, 0.9783], ["Hf", 0.5794, 0.0163, 0.6915], ["O", 0.9989, 0.7431, 0.5896], ["O", 0.3355, 0.1934, 0.4983], ["O", 0.1047, 0.0579, 0.5091], ["Hf", 0.1224, 0.165, 0.8414], ["O", 0.9496, 0.2847, 0.5061], ["O", 0.3417, 0.4478, 0.4188], ["Hf", 0.74, 0.2821, 0.8288], ["O", 0.8717, 0.3121, 0.586], ["Hf", 0.3434, 0.5242, 0.6489], ["Si", 0.62, 0.7089, 0.721], ["O", 0.5401, 0.5049, 0.661], ["Hf", 0.253, 0.4017, 0.7857], ["O", 0.5938, 0.1734, 0.8068], ["O", 0.7578, 0.3359, 0.6666], ["O", 0.2545, 0.6934, 0.6666], ["Si", 0.9624, 0.1213, 0.4934], ["O", 0.3172, 0.1785, 0.9647], ["Si", 0.5566, 0.3458, 0.9193], ["O", 0.3607, 0.814, 0.7989], ["Si", 0.2543, 0.0589, 0.4863], ["O", 0.0724, 0.98, 0.8054], ["O", 0.2067, 0.9128, 0.5758], ["Si", 0.3472, 0.8821, 0.5504], ["O", 0.6613, 0.0114, 0.9776], ["O", 0.6279, 0.1955, 0.7272], ["O", 0.4541, 0.4807, 0.5181], ["Hf", 0.9607, 0.5848, 0.7432], ["O", 0.4715, 0.1562, 0.4198], ["O", 0.2179, 0.3847, 0.67], ["O", 0.3752, 0.5433, 0.813], ["O", 0.1395, 0.5911, 0.9776], ["Si", 0.7056, 0.4968, 0.6646], ["Hf", 0.8601, 0.1814, 0.6322], ["O", 0.5461, 0.4738, 0.9505], ["O", 0.2803, 0.76, 0.4202], ["Si", 0.4529, 0.6746, 0.7958], ["O", 0.009, 0.1991, 0.6741], ["O", 0.1317, 0.3287, 0.5684], ["O", 0.3534, 0.9326, 0.9791], ["O", 0.8016, 0.3526, 0.776], ["O", 0.6963, 0.0905, 0.5884], ["O", 0.9749, 0.1052, 0.4448], ["Si", 0.7446, 0.7588, 0.7981], ["O", 0.0472, 0.8625, 0.9785], ["O", 0.2094, 0.8974, 0.7209], ["O", 0.0452, 0.3647, 0.4219], ["Si", 0.8013, 0.988, 0.5618], ["O", 0.0656, 0.6779, 0.4472], ["O", 0.6614, 0.3564, 0.8808], ["O", 0.7495, 0.2532, 0.4195], ["O", 0.7071, 0.8094, 0.7514], ["Hf", 0.8302, 0.2368, 0.725], ["O", 0.4283, 0.3303, 0.7602], ["O", 0.4917, 0.6495, 0.7469], ["O", 0.8361, 0.0473, 0.5171], ["Hf", 0.8198, 0.6442, 0.577], ["O", 0.1152, 0.3545, 0.8284], ["Hf", 0.0133, 0.5099, 0.4759], ["O", 0.7297, 0.5822, 0.7089], ["O", 0.1844, 0.4443, 0.4963], ["O", 0.8956, 0.1425, 0.8353], ["O", 0.969, 0.4065, 0.7116], ["O", 0.6028, 0.7042, 0.8182], ["Si", 0.5112, 0.1926, 0.7636], ["O", 0.4404, 0.6734, 0.9781], ["O", 0.8425, 0.5532, 0.4439], ["O", 0.4442, 0.0474, 0.7453], ["Si", 0.2669, 0.2592, 0.9256], ["O", 0.8752, 0.0719, 0.7576], ["O", 0.2343, 0.052, 0.4368], ["Si", 0.1437, 0.8031, 0.6856], ["O", 0.3621, 0.5108, 0.5899], ["O", 0.5492, 0.8502, 0.4196], ["Hf", 0.2688, 0.9671, 0.7737], ["O", 0.4979, 0.0866, 0.6427], ["O", 0.8621, 0.6447, 0.7937], ["Hf", 0.3144, 0.3466, 0.536], ["O", 0.9357, 0.5169, 0.5376], ["O", 0.9427, 0.0107, 0.5921], ["O", 0.5753, 0.8119, 0.6851], ["O", 0.2896, 0.1391, 0.8095], ["O", 0.3286, 0.9231, 0.503], ["O", 0.8512, 0.4485, 0.9779], ["Si", 0.5192, 0.1055, 0.5935], ["O", 0.8003, 0.578, 0.633], ["O", 0.8233, 0.9317, 0.4212], ["O", 0.1787, 0.3766, 0.9478]]}, "definitions": "The barrier for holes is the channel's valence edge less the insulator's, and that for electrons is the insulator's conduction edge less the channel's. By our own rule, the glass's valence edge passes over one filled level for every 20 anions, which in oxides usually puts it 0.2 to 0.7 eV under the highest, and with nitrogen can put it further. Its conduction edge passes over up to as many empty levels that are spread over fewer than ten atoms.", "run_times": ["r²SCAN and HSE06 on the channel's crystal in our DFT code (8 atoms): 9 s on 16 vCPUs (AMD EPYC).", "melt, quench and vibrations of the glass with PET-MAD, 6 runs (105 atoms): 2,410 to 2,754 s each on 4 vCPUs (AMD EPYC).", "r²SCAN relaxation of the glass in our DFT code, 6 runs (105 atoms): 123 to 707 s each on 16 vCPUs (AMD EPYC, Intel Xeon).", "levels of the glass in our DFT code, once with HSE06 and twice with dielectric-dependent PBE0, 6 runs (105 atoms): 325 to 522 s each on 16 vCPUs (AMD EPYC).", "melt and quench of the insulator on the channel with PET-MAD, 10 runs (240 atoms): 622 to 1,269 s each on 16 vCPUs (AMD EPYC, Intel Xeon).", "r²SCAN relaxation of the stack in our DFT code, 10 runs (240 atoms): 90 to 323 s each on 16 vCPUs (AMD EPYC, Intel Xeon)."]}